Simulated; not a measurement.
{"formula": "Tl2Cu2US4", "space_group": "C2/m", "property": "refractive index and optical absorption", "method": {"name": "r²SCAN by independent particles, moved to HSE06's gap, without excitons, local fields, phonons or spin–orbit coupling", "program": "dft", "known_error": "In our test on PbTe, whose gap spin–orbit coupling nearly closes, this method falsely made it a solar cell of 28% efficiency."}, "notes": ["Spin–orbit coupling, which is left out, splits a partly filled f shell, and may change the gap and this spectrum markedly.", "The onsets share the error of HSE06's gap. We have no test on such magnets, and in our tests on four magnetic dioxides of actinides HSE06 missed the measured gap by 0.3 eV on average.", "Coordinates of k are in the reciprocal axes of the conventional cell.", "The remaining notes are on the crystal's structure and ground state.", "A partly filled 5f shell has several states in r²SCAN, and a calculation can end in one that is up to 0.1 eV per atom above the lowest, with another gap and another ranking of the magnetic orders.", "The ground state's moments on uranium are the spins alone, without the orbital moments that spin–orbit coupling brings. The real moments on uranium, and their order, may be quite different, or they may vanish.", "r²SCAN puts the filled 5f levels of uranium too high and the empty ones too low, so the real gap may be much wider than r²SCAN's.", "The ground state's two gaps alone don't show whether spin–orbit coupling has inverted the bands.", "With spin–orbit coupling a gap in r²SCAN is usually too narrow, unless the bands are inverted, so it needn't be nearer the real one than the gap without.", "r²SCAN can choose the wrong magnetic order, or give one to a crystal that really has none."], "caution": "Some of these results are doubtful; see the notes after them.", "structure": {"cell": {"a": 14.298, "b": 3.959, "c": 7.68, "beta": 109.27}, "sites": [["Tl", "4i", 0.1392, 0, 0.5731], ["Cu", "4i", 0.3176, 0, 0.0137], ["U", "2a", 0, 0, 0], ["S", "4i", 0.1983, 0, 0.1667], ["S", "4i", 0.4756, 0, 0.2275]], "relaxed_in": "r²SCAN", "starting_structure": "a calculated one from the Alexandria database"}, "values": {"refractive_index_at_long_wavelengths": 2.67, "electronic_permittivity": 7.12, "refractive_index_at_589_nm": 2.91, "refractive_index_at_589_nm_by_polarisation": {"at 5° from c": 2.74, "nearly perpendicular to the bc plane": 2.97, "along b": 3.0}, "birefringence_at_long_wavelengths": 0.166, "birefringence_at_589_nm": 0.262, "abbe_number": null, "onset_of_direct_absorption_at_1_per_μm_eV": 2.59, "onset_above_band_gap_eV": 0.67, "onset_of_direct_absorption_at_10_per_μm_eV": 2.79, "direct_absorption_at_589_nm_per_μm": 0, "efficiency_of_an_ideal_solar_cell_0.5_μm_thick_by_direct_absorption_percent": 10.3}, "ground_state": {"method": "r²SCAN", "program": "dft", "energy_above_hull_meV_per_atom": 0, "magnetic_order": "ferromagnetic", "kind_of_order_is_decided_in_this_method": false}, "notes_on_the_results": {"notes": ["Spin–orbit coupling takes much of r²SCAN's gap, so this spectrum, which lacks it, may be far from the real one.", "Every transition is moved up by 1.73 eV, which makes the least direct gap 2.13 eV, as in HSE06. The band gap in HSE06 is 1.92 eV, and without phonons nothing is absorbed between the two.", "The transition across r²SCAN's least direct gap, at the zone-boundary point k = (1, 0, −0.5), is forbidden or nearly so: its Kane energy 2|p|²/m is under 0.01 eV. No transition at that point up to 3.0 eV higher has a mean Kane energy of 1 eV.", "Direct absorption that is under 1 per μm, but can still matter in a thick piece, begins at the least direct gap of 2.13 eV.", "Some polarisation reaches 1 per μm at 2.52 eV, and at 2.60 eV all of them do, a spread of 0.09 eV. The first polarisation lies along b and the last along b, 0° apart.", "Up to 9 eV, the mean ε₂, smoothed by 0.1 eV, has peaks of 3.8 at 3.0 eV, 8.6 at 5.2 eV and 8.7 at 6.7 eV.", "The mean index rises by 0.3173 from 656 to 486 nm, for an Abbe number of 6.0, which doesn't count, since the crystal absorbs at or near those wavelengths.", "Sunlight (AM1.5G) offers 16.5 mA/cm² above the band gap of 1.92 eV, of which a film 500 nm thick on a mirror, with no reflection at its front, absorbs 7.0 by direct transitions. With only the radiative loss of a perfect absorber with that gap, a film's efficiency would be 10.3%. That is as uncertain as the absorption near the edge.", "The shift exceeds the gap that it corrects, so the strength of the absorption near the edge is uncertain. Where that absorption is strong, the index is uncertain too, even at long wavelengths. In a magnet one shift for all transitions is crude, and those within an ion's own shell, which colour many such crystals, are missing. With Tl and uranium, spin–orbit coupling could lower the edge by anything from almost nothing to about 1.2 eV, and no value from this spectrum is corrected for that. If p, d or f levels of Tl and uranium form a band edge, spin–orbit coupling mixes them, which can brighten a weak or forbidden transition, though not one that parity forbids, and can shrink the spread between polarisations. r²SCAN misplaces the f levels of uranium, so the transitions from or to them are unreliable.", "The remaining notes are on the crystal's structure and ground state.", "The magnetic order is undecided, since the lowest states are too close to rank with confidence.", "The gap depends on the order: in r²SCAN and on the same k-points, another state, with opposed spins and no net moment, has a gap that is 0.09 eV wider."]}, "run_times": {"this_property": ["HSE06 single point with band energies, 2 runs (9 atoms, 36 k-points, bands at 6 k-points, spin-polarised): 5.3 to 25 min each on 16 vCPUs (Intel Xeon).", "PBEsol+U single point, with its SCF unconverged (9 atoms, 16 k-points, spin-polarised): 33 s on 4 vCPUs (Intel Xeon).", "PBEsol+U single point, 2 runs (9 atoms, 16 k-points, spin-polarised): 10 to 79 s each on 4 vCPUs (Intel Xeon).", "PBEsol+U search for the lowest filling of the orbitals (9 atoms, 16 k-points, spin-polarised, light settings): 1.9 min on 4 vCPUs (AMD EPYC).", "r²SCAN single point with independent-particle optics, 2 runs (9 atoms, 240 k-points, spin-polarised): 3.6 min (1 k-point for the optics, 24 empty bands) and 9.1 min (51 empty bands, k·p interpolation between the k-points) on 16 vCPUs (Intel Xeon).", "Together these used 12 vCPU-hours."]}}